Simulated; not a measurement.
{"formula": "Li2BeI4", "space_group": "I-42m", "property": "effective masses", "method": {"name": "r²SCAN+rVV10 without spin–orbit coupling or phonons, as the bare bands' conductivity masses, averaged over each edge's carriers at 300 K", "program": "The DFT code and BoltzTraP2 26.3.1", "known_error": "In our tests against HSE06 with spin–orbit coupling, r²SCAN's mean masses were 8% off for the electrons of 12 semiconductors and 13% off for the holes of nine, which were mostly too light."}, "notes": ["A carrier's mass is the harmonic mean over directions.", "The distance to the next band is the least at one k-point, among the states within 0.1 eV of the edge.", "Spin–orbit coupling on its heavy atoms can change the masses markedly.", "The remaining notes are on the crystal's structure and ground state.", "The gap of a halide in r²SCAN+rVV10 is typically 25 to 35% too narrow, by our tests.", "With spin–orbit coupling a gap in r²SCAN+rVV10 is usually too narrow, so it needn't be nearer the real one than the gap without."], "structure": {"cell": {"a": 6.641, "c": 10.681}, "sites": [["Li", "4c", 0, 0.5, 0], ["Be", "2a", 0, 0, 0], ["I", "8i", 0.2137, 0.2137, 0.13]], "relaxed_in": "r²SCAN+rVV10", "starting_structure": "a calculated one from the Alexandria database"}, "values": {"electron_mass_mₑ": 0.56, "electron_masses_by_direction_mₑ": {"in the ab plane": 0.53, "along c": 0.63}, "electron_density_of_states_mass_mₑ": 0.56, "effective_density_of_conduction_states_at_300_K_per_cm3": 1e+19, "conduction_bottom_at": "Γ", "distance_to_the_next_conduction_band_eV": 0.31, "hole_mass_mₑ": 1.3, "hole_masses_by_direction_mₑ": {"in the ab plane": 1.5, "along c": 1.1}, "hole_density_of_states_mass_mₑ": 1.3, "effective_density_of_valence_states_at_300_K_per_cm3": 3.8e+19, "valence_top_at": "Γ", "distance_to_the_next_valence_band_eV": 0.13}, "ground_state": {"method": "r²SCAN+rVV10", "program": "dft", "energy_above_hull_meV_per_atom": 25, "magnetic_order": "none"}, "run_times": {"this_property": ["r²SCAN+rVV10 single point with band energies, 2 runs (7 atoms, 75 k-points): 7 s (bands at 5 k-points) and 12 s (bands at 30 k-points) on 4 vCPUs (Intel Xeon).", "r²SCAN+rVV10 single point with band energies, 4 runs (7 atoms, 75 k-points): from 20 s (bands at 263 k-points) to 53 s (bands at 174 k-points) on 16 vCPUs (Intel Xeon), summing to 2.0 min.", "BoltzTraP2, band interpolation and Boltzmann transport (7 atoms, 6 bands, 444 irreducible k-points): 11 s on 4 vCPUs (AMD EPYC).", "Together these used 35 vCPU-minutes."]}}